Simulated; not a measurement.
{"formula": "CrHf3S6", "space_group": "R-3", "property": "orbital make-up of the electronic states", "method": {"name": "r²SCAN, with Löwdin's projections of the states", "program": "our DFT code", "known_error": "In our tests on 61 crystals, our DFT code and VASP agreed within 0.05 eV on a centre and 1 point on a share nine times in ten, but another choice of orbitals often changes a share by 10 to 60% of itself, and typically moves a centre by 0.1 eV, or by 0.3 for an early metal's d and 0.7 for a metal's p."}, "notes": ["Our DFT code projects the states on free atoms' orbitals, made orthogonal by Löwdin's method, and our own script averages over energy, so counts and shares are approximate.", "A shell's centre is the mean energy of the middle 80% of its filled states, over all its element's atoms, and its marks are the means around their 10% and 90% points. Its count includes its share of the bonds, so a formally empty shell has one too.", "Energies are from the Fermi level, and states are counted down to −17 eV. A shell may have gaps between its marks, so its centre is a mean and needn't be a level. Weight in a distant band can pull a mark far out, and the centre too.", "Densities of states are of both spins, and are converged to about 5%, except beside narrow peaks and in dips. Those at the Fermi level are averaged over about 0.1 eV, so beside a steep edge they take in its tail.", "The rest of the states lies in shells that aren't named, such as most elements' outer s, or in no orbital, as between the atoms. Most metals' empty p shells aren't projected on, so their neighbours' counts and shares take in part of that weight.", "These states are calculated without spin–orbit coupling, which would split Hf 5d.", "The remaining notes are on the crystal's structure and ground state.", "Without a U, r²SCAN can turn an insulating sulfide or selenide with moments into a metal, as r²SCAN did GaV₄S₈ in our tests, though most such metals had no gap in HSE06 either.", "r²SCAN can give a metal moments that are too large, or that the real one lacks, and can choose the wrong order.", "r²SCAN puts the magnetic metals Cr, Fe and Co too low in energy beside many of their compounds, so this crystal's energy above the hull may be too high."], "structure": {"cell": {"a": 6.2, "c": 18.274}, "sites": [["Cr", "3a", 0, 0, 0], ["Hf", "3b", 0, 0, 0.5], ["Hf", "6c", 0, 0, 0.1727], ["S", "18f", 0.0044, 0.3286, 0.0843]], "relaxed_in": "r²SCAN", "starting_structure": "a calculated one from the Alexandria database"}, "values": {"filled_shells": {"Cr 3d": {"electrons_per_atom": 4.8, "centre_eV": -2.15, "lower_mark_eV": -5.3, "upper_mark_eV": -0.5}, "Hf 5d": {"electrons_per_atom": 2.8, "centre_eV": null, "lower_mark_eV": null, "upper_mark_eV": -0.6}, "S 3p": {"electrons_per_atom": 4.6, "centre_eV": -4.5, "lower_mark_eV": -6.3, "upper_mark_eV": -2.8}}, "states_at_the_fermi_level_per_eV_per_atom": 0.26, "mean_states_per_eV_per_atom_in_ranges_from_the_fermi_level": {"−1.5 to 0 eV": 0.21, "−0.3 to 0 eV": 0.24, "0 to 0.3 eV": 0.28, "0 to 1.5 eV": 0.46}, "shares_at_the_fermi_level_percent": {"Hf 5d": 62, "S 3p": 18, "Cr 3d": 12, "the rest": 8}, "states_at_the_fermi_level_per_eV_per_atom_of_its_element": {"Cr 3d": 0.31, "Hf 5d": 0.55, "S 3p": 0.079}}, "ground_state": {"method": "r²SCAN", "program": "our DFT code", "energy_above_hull_meV_per_atom": 6, "magnetic_order": "antiferromagnetic"}, "notes_on_the_results": {"notes": ["Part of Hf 5d lies far down, among the s bands, which pull its lower mark down to −12.4 eV, and can pull its centre too, which comes out at −4.87 eV, so neither is given as a value.", "Within 1.5 eV of the Fermi level the density of states, per eV and atom and averaged over about 0.1 eV, is highest (0.60) at +0.75 eV. Unaveraged, it is under 0.002, as in a gap or a very light band, from about −1.43 to −0.88 eV."]}, "run_times": {"this_property": ["Our DFT code, r²SCAN single point with density of states (20 atoms, 7×7×7 k-mesh, 13×13×13 k-mesh for the density of states, spin-polarised): 3.2 min on 16 vCPUs (AMD EPYC)."]}}